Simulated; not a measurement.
{"formula": "Ag6Zn6In", "space_group": "P6/mmm", "property": "orbital make-up of the electronic states", "method": {"name": "r²SCAN, with Löwdin's projections of the states", "program": "our DFT code", "known_error": "In our tests on 61 crystals, our DFT code and VASP agreed within 0.05 eV on a centre and 1 point on a share nine times in ten, but another choice of orbitals often changes a share by 10 to 60% of itself, and typically moves a centre by 0.1 eV, or by 0.3 for an early metal's d and 0.7 for a metal's p."}, "notes": ["Our DFT code projects the states on free atoms' orbitals, made orthogonal by Löwdin's method, and our own script averages over energy, so counts and shares are approximate.", "A shell's centre is the mean energy of the middle 80% of its filled states, over all its element's atoms, and its marks are the means around their 10% and 90% points. Its count includes its share of the bonds, so a formally empty shell has one too.", "In our tests against measurement (in arXiv:1505.05245 and arXiv:2007.11150), r²SCAN put the d states of Zn and Cd 1.6 to 3.2 eV too high.", "Energies are from the Fermi level, and states are counted down to −12 eV, or −17 for Zn 3d, In 5s and In 5p. A shell may have gaps between its marks, so its centre is a mean and needn't be a level. Weight in a distant band can pull a mark far out, and the centre too.", "Densities of states are of both spins, and are converged to about 5%, except beside narrow peaks and in dips. Those at the Fermi level are averaged over about 0.1 eV, so beside a steep edge they take in its tail.", "These states are calculated without spin–orbit coupling, which would split In 5p."], "caution": "Some of these results are doubtful; see the notes after them.", "structure": {"cell": {"a": 5.131, "c": 9.386}, "sites": [["Ag", "2c", "1/3", "2/3", 0], ["Ag", "2d", "1/3", "2/3", 0.5], ["Ag", "2e", 0, 0, 0.3555], ["Zn", "6i", 0.5, 0, 0.2495], ["In", "1a", 0, 0, 0]], "relaxed_in": "r²SCAN", "starting_structure": "a calculated one from the Alexandria database"}, "values": {"filled_shells": {"Ag 4d": {"electrons_per_atom": 9.9, "centre_eV": -5.16, "lower_mark_eV": -6.4, "upper_mark_eV": -4.1}, "Zn 3d": {"electrons_per_atom": 10.0, "centre_eV": -7.84, "lower_mark_eV": -8.4, "upper_mark_eV": -7.1}, "In 5s": {"electrons_per_atom": 1.6, "centre_eV": -5.26, "lower_mark_eV": -8.4, "upper_mark_eV": -1.0}, "In 5p": {"electrons_per_atom": 2.8, "centre_eV": -3.29, "lower_mark_eV": -7.3, "upper_mark_eV": -0.5}}, "states_at_the_fermi_level_per_eV_per_atom": 0.23, "mean_states_per_eV_per_atom_in_ranges_from_the_fermi_level": {"−1.5 to 0 eV": 0.29, "−0.3 to 0 eV": 0.25, "0 to 0.3 eV": 0.19, "0 to 1.5 eV": 0.24}, "shares_at_the_fermi_level_percent": {"In 5p": 14, "Ag 4d": 7, "In 5s": 4, "Zn 3d": 1, "the rest": 75}, "states_at_the_fermi_level_per_eV_per_atom_of_its_element": {"Ag 4d": 0.034, "Zn 3d": 0.005, "In 5s": 0.11, "In 5p": 0.42}}, "ground_state": {"method": "r²SCAN", "program": "our DFT code", "energy_above_hull_meV_per_atom": 31, "magnetic_order": "none"}, "notes_on_the_results": {"notes": ["Within 1.5 eV of the Fermi level the density of states, per eV and atom and averaged over about 0.1 eV, is highest (0.35) at +0.90 eV. Within 1.5 eV of the Fermi level it is lowest (0.17) at the upper end of that range.", "The rest of the states lies in shells that aren't named, such as most elements' outer s, or in no orbital, as between the atoms. At the Fermi level it is so large that the named shells are a poor description. Most metals' empty p shells aren't projected on, so their neighbours' counts and shares take in part of that weight."]}, "run_times": {"this_property": ["Our DFT code, r²SCAN single point with density of states (13 atoms, 256 k-points, 1,575-point k-mesh for the density of states): 26 s on 16 vCPUs (Intel Xeon)."]}}